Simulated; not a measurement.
{"formula": "Pb2ZnSi2O7", "space_group": "P-42_1m", "property": "spin–orbit splittings at the band edges", "method": {"name": "r²SCAN with spin–orbit coupling", "program": "dft", "known_error": "In our tests on 11 semiconductors with no atom heavier than tellurium, r²SCAN's split-off energies were typically 5% under the measured ones (in Carrier and Wei, arXiv:cond-mat/0403409), while its gaps are usually too narrow, and its spin splittings have had only one test against measurement (Sakano et al., arXiv:1205.3005)."}, "notes": ["The bands, and so the gap, were made self-consistent with spin–orbit coupling, with no atom moved.", "The remaining notes are on the crystal's structure and ground state.", "The gap in r²SCAN is typically 20 to 30% too narrow, by our tests.", "With spin–orbit coupling a gap in r²SCAN is usually too narrow, so it needn't be nearer the real one than the gap without."], "structure": {"cell": {"a": 8.028, "c": 5.291}, "sites": [["Pb", "4e", 0.1732, 0.6732, 0.4945], ["Zn", "2a", 0, 0, 0], ["Si", "4e", 0.3573, 0.8573, 0.0471], ["O", "2c", 0, 0.5, 0.8959], ["O", "4e", 0.337, 0.837, 0.7473], ["O", "8f", 0.0816, 0.1897, 0.8022]], "relaxed_in": "r²SCAN", "starting_structure": "a guess, made by putting other elements into another crystal's structure, and relaxing or resizing it with learned potentials"}, "values": {"r²SCAN_gap_without_the_coupling_eV": 3.41, "r²SCAN_gap_with_the_coupling_eV": 3.17, "valence_top_at": "Z", "conduction_bottom_at": "Z", "valence_spin_splitting_meV": 0, "valence_spin_splitting_coefficient_α_eV_Å": "under 0.05", "conduction_spin_splitting_meV": 0, "conduction_spin_splitting_coefficient_α_eV_Å": "under 0.05"}, "ground_state": {"method": "r²SCAN", "program": "dft", "energy_above_hull_meV_per_atom": 1, "magnetic_order": "none"}, "notes_on_the_results": {"notes": ["Without the coupling, neither edge is a threefold level that lies clear of the other bands, so no split-off energy is given.", "Spins at the valence edge: the band's two branches lie within 1 meV of each other. Near Z they have no splitting that is linear in k, or one with a coefficient under 0.05 eV Å. The fit gives about 0.020, which is too small to be resolved here.", "Spins at the conduction edge: the band's two branches lie within 1 meV of each other. Near Z they have no splitting that is linear in k, or one with a coefficient under 0.05 eV Å. The fit gives about 0.035, which is too small to be resolved here."]}, "run_times": {"this_property": ["r²SCAN+SOC single point with band energies (24 atoms, 24 k-points, with a search for the band edges over many further k-points): 1.7 min on 16 vCPUs (Intel Xeon)."]}}